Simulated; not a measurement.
{"formula": "Sc4AuZnC2", "space_group": "P-6m2", "property": "a calculation that gave no result", "of": {"calculation": "the spins' linear response", "settings": {"transition": "Curie", "functional": "r2SCAN"}}, "method": {"name": "the spins' linear response, for the crystal as relaxed in r²SCAN", "program": "dft"}, "notes": ["The remaining notes are on the crystal's structure and ground state.", "r²SCAN can give a metal moments that are too large, or that the real one lacks, and can choose the wrong order."], "structure": {"cell": {"a": 3.358, "c": 13.878}, "sites": [["Sc", "2g", 0, 0, 0.3334], ["Sc", "2h", "1/3", "2/3", 0.1575], ["Au", "1a", 0, 0, 0], ["Zn", "1d", "1/3", "2/3", 0.5], ["C", "2i", "2/3", "1/3", 0.2459]], "relaxed_in": "r²SCAN", "starting_structure": "a calculated one from the Open Quantum Materials Database"}, "ground_state": {"method": "r²SCAN", "program": "dft", "energy_above_hull_meV_per_atom": 92, "magnetic_order": "ferromagnetic"}, "notes_on_the_results": {"notes": ["The calculation in r²SCAN gave no ordering temperature. The response couldn't be completed, as happens where a moment dies on the finer mesh or the state is unstable, so there are no values."]}, "run_times": {"this_calculation": ["r²SCAN single point (8 atoms, 128 k-points, spin-polarised, light settings): 13 s on 4 vCPUs (Intel Xeon).", "r²SCAN single point with exchange couplings, stopped by an error (8 atoms, 900 k-points, spin-polarised): 1.9 min on 16 vCPUs (AMD EPYC).", "Together these used 31 vCPU-minutes."]}}